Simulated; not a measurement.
{"formula": "Sn5O2(PO4)2", "space_group": "P-1", "property": "electronic permittivity and Born charges", "method": {"name": "HSE06 perturbation theory, with the ions held, on the structure from r²SCAN", "program": "dft", "known_error": "In our tests of HSE06 on 19 crystals without moments, the electronic permittivity was typically 2% from the measured one, and at worst 35% too low."}, "notes": ["The indices and the reflectance, at normal incidence, hold well below the gap and above the vibrations, and the polarisability is by Clausius and Mossotti's relation. A single permittivity is a mean over directions, and the single index and the reflectance follow from the mean electronic permittivity. The principal indices are listed lowest first, and the birefringence is their spread.", "Tensors have x along a and y in the plane of a and b, and a Born tensor is that of the atom at its site's listed position, with a row for each direction of the field. An element's sites are numbered in the structure's order.", "The structure's stability wasn't tested in HSE06.", "The values leave out spin–orbit coupling.", "The remaining notes are on the crystal's structure and ground state.", "The gap in r²SCAN is typically 20 to 30% too narrow, by our tests."], "caution": "Some of these results are doubtful; see the notes after them.", "structure": {"cell": {"a": 7.209, "b": 7.233, "c": 12.994, "alpha": 88.56, "beta": 86.54, "gamma": 61.73}, "sites": [["Sn", "2i", -0.0023, 0.3064, 0.3349], ["Sn", "2i", 0.062, 0.7664, 0.3684], ["Sn", "2i", 0.1964, 0.194, 0.8819], ["Sn", "2i", 0.325, 0.6928, 0.1249], ["Sn", "2i", 0.4432, 0.7828, 0.6414], ["P", "2i", 0.0617, 0.8029, 0.8954], ["P", "2i", 0.4768, 0.2385, 0.6223], ["O", "2i", 0.061, 0.7084, 0.212], ["O", "2i", 0.0792, 0.7089, 0.0062], ["O", "2i", 0.1112, 0.6266, 0.8172], ["O", "2i", 0.1154, 0.9093, 0.6494], ["O", "2i", 0.1673, 0.025, 0.1144], ["O", "2i", 0.2232, 0.8839, 0.8808], ["O", "2i", 0.3194, 0.4737, 0.6134], ["O", "2i", 0.3473, 0.7908, 0.3051], ["O", "2i", 0.3582, 0.1197, 0.6655], ["O", "2i", 0.4105, 0.8519, 0.4824]], "relaxed_in": "r²SCAN", "starting_structure": "a calculated one from the Materials Project"}, "values": {"electronic_permittivity": 3.78, "refractive_index": 1.94, "principal_refractive_indices": [1.907, 1.938, 1.983], "birefringence": 0.076, "reflectance_below_the_gap": 0.103, "electronic_polarisability_Å3_per_formula_unit": 34.2, "electronic_permittivity_tensor": [[3.91, 0.06, -0.04], [0.06, 3.76, 0.03], [-0.04, 0.03, 3.66]], "born_charges_e": [{"site": "Sn1", "mean": 2.78, "tensor": [[3.06, 0.3, 0.17], [0.58, 2.51, 0.25], [0.27, -0.11, 2.77]]}, {"site": "Sn2", "mean": 2.73, "tensor": [[2.51, -0.16, -0.2], [-0.17, 3.18, -0.46], [0, 0.07, 2.49]]}, {"site": "Sn3", "mean": 2.79, "tensor": [[3.01, 0.41, -0.14], [0.44, 2.63, -0.15], [-0.21, -0.19, 2.72]]}, {"site": "Sn4", "mean": 2.81, "tensor": [[2.99, -0.58, 0.11], [-0.5, 2.46, -0.05], [0.19, -0.04, 3.0]]}, {"site": "Sn5", "mean": 2.86, "tensor": [[3.08, -0.25, 0.11], [-0.14, 2.95, 0.02], [-0.09, 0.01, 2.55]]}, {"site": "P1", "mean": 3.89, "tensor": [[3.01, 0.29, 0.02], [0.1, 3.63, 0.34], [-0.05, 0.19, 5.03]]}, {"site": "P2", "mean": 4.24, "tensor": [[4.76, -0.05, 0.26], [0.46, 4.34, -0.45], [-0.08, 0.37, 3.63]]}, {"site": "O1", "mean": -2.3, "tensor": [[-2.71, 0.37, -0.09], [0.21, -1.01, 0.16], [-0.12, 0.18, -3.19]]}, {"site": "O2", "mean": -2.31, "tensor": [[-2.05, 0.21, 0.15], [0.18, -1.14, 0.31], [0.21, 0.35, -3.74]]}, {"site": "O3", "mean": -2.15, "tensor": [[-1.23, -0.34, -0.58], [-0.34, -2.09, -0.58], [-0.81, -0.52, -3.11]]}, {"site": "O4", "mean": -2.55, "tensor": [[-3.23, 0.05, -0.02], [-0.39, -3.54, 0.44], [0.29, -0.08, -0.89]]}, {"site": "O5", "mean": -1.86, "tensor": [[-1.34, 0.6, -0.08], [0.79, -2.85, 0.07], [-0.08, 0.38, -1.4]]}, {"site": "O6", "mean": -1.94, "tensor": [[-2.18, -0.95, 0.23], [-1.0, -2.17, -0.02], [0.31, 0.17, -1.46]]}, {"site": "O7", "mean": -2.24, "tensor": [[-2.24, 0.72, 0.01], [0.65, -3.45, -0.1], [0.16, -0.28, -1.03]]}, {"site": "O8", "mean": -2.36, "tensor": [[-3.37, 0.05, -0.57], [0, -1.33, 0.1], [-0.55, -0.24, -2.38]]}, {"site": "O9", "mean": -2.34, "tensor": [[-2.75, -0.81, 0.42], [-0.94, -2.82, 0.25], [0.41, -0.08, -1.46]]}, {"site": "O10", "mean": -2.05, "tensor": [[-1.32, 0.15, 0.2], [0.07, -1.29, -0.11], [0.15, -0.17, -3.53]]}]}, "ground_state": {"method": "r²SCAN", "program": "dft", "energy_above_hull_meV_per_atom": 0, "magnetic_order": "none"}, "notes_on_the_results": {"notes": ["Those differ slightly, which adds to the error of any difference between the runs, and can by itself fail a check.", "The field's k-mesh was a little too coarse. So HSE06's response is corrected by two thirds of the change that r²SCAN shows from that mesh to a converged one, since HSE06's electronic permittivity changed by about that share in our tests. Uncorrected, the mean electronic permittivity is 3.69."]}, "run_times": {"this_property": ["HSE06 single point (34 atoms, 4 k-points): 24 s on 16 vCPUs (AMD EPYC).", "HSE06 DFPT permittivity and Born charges with their ground state (34 atoms, 4 k-points): 23 min on 16 vCPUs (AMD EPYC).", "r²SCAN DFPT permittivity and Born charges with their ground state (34 atoms, 4 k-points): 2.6 min on 16 vCPUs (AMD EPYC).", "r²SCAN DFPT permittivity and Born charges with their ground state (34 atoms, 18 k-points, further k-points of its own for the field's response): 99 s on 16 vCPUs (Intel Xeon 6975P-C).", "Together these used 7.3 vCPU-hours."]}}